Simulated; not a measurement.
{"formula": "La2Rh4Sn3", "space_group": "Cmce", "property": "electric field gradients and quadrupole couplings", "method": {"name": "r²SCAN", "program": "dft", "known_error": "In our tests on 74 crystals, 83 quadrupole couplings of various elements lay typically 10% from the measured ones, and within 25% four times in five, though small ones can be far off."}, "notes": ["The gradients are for atoms at rest. Vzz is the tensor's principal value of largest size. A coupling is the size of eQVzz/h, for the isotope's tabulated quadrupole moment Q (Stone, IAEA, INDC(NDS)-0833, 2021). A site's number counts its element's sites in the structure's order.", "Spin–orbit coupling is left out, which can move the gradients at and beside Sn. In our tests it moved some heavy elements' by next to nothing, and Bi's in Bi₂Se₃ by over half."], "caution": "Some of these results are doubtful; see the notes after them.", "values": {"sites": {"La": {"Vzz_1e21_V_per_m2": -7.23, "asymmetry": 0.2, "Vzz_axis": "along a", "isotope": "139La", "quadrupole_coupling_size_MHz": 36.0, "highest_NQR_line_MHz": 7.69}, "Rh1": {"Vzz_1e21_V_per_m2": 13.9, "asymmetry": 0.15}, "Rh2": {"Vzz_1e21_V_per_m2": -3.06, "asymmetry": 0.63}, "Sn1": {"Vzz_1e21_V_per_m2": 11.4, "asymmetry": 0.77}, "Sn2": {"Vzz_1e21_V_per_m2": 12.1, "asymmetry": 0.91}}}, "structure": {"cell": {"a": 6.127, "b": 16.595, "c": 7.303}, "sites": [["La", "8f", 0, 0.1042, 0.4274], ["Rh", "8e", 0.25, 0.4255, 0.25], ["Rh", "8f", 0, 0.1719, 0.0229], ["Sn", "4a", 0, 0, 0], ["Sn", "8e", 0.25, 0.2643, 0.25]], "relaxed_in": "r²SCAN", "starting_structure": "a calculated one from the Open Quantum Materials Database"}, "ground_state": {"method": "r²SCAN", "program": "dft", "energy_above_hull_meV_per_atom": 1, "magnetic_order": "none"}, "notes_on_the_results": {"notes": ["At Rh1, Rh2, Sn1 and Sn2, a coarser mesh of k-points may change the gradient by up to a quarter, or by 0.04 × 10²¹ V/m² where it is small.", "Where the asymmetry is near 1, Vzz's sign and axis say little."]}, "run_times": {"this_property": ["r²SCAN single point with electric field gradients, 2 runs (18 atoms): 17 s (240 k-points) and 36 s (576 k-points) on 16 vCPUs (AMD EPYC)."]}}